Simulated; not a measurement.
{"material": "amorphous Hf₅₅Ba₃₉La₆ oxide", "family": "optical oxide films and glasses", "design": {"base": "Hf", "second": "Ba", "second_percent": 39, "third": "La", "third_percent": 6, "fourth": null, "fourth_percent": 0}, "nominal_atomic_percent": {"Ba": 15.12, "Hf": 21.32, "La": 2.33, "O": 61.24}, "method": "One cell of this glass, which learned potentials quenched from the melt and DFT then relaxed. One cell's values scatter about the glass's. Springs kept the hot anions from pairing. So fast a quench leaves more disorder than a real glass has, and the composition may really crystallise or unmix. VASP then calculated the cells in r²SCAN+rVV10 at one k-point, without spin. A cell counts as relaxed if no force is over 0.15 eV/Å. A learned potential proposes how the ions follow a strain or a field, and directions in which it slides are pinned. That can leave one cell's modulus a fifth too high. The moduli are Voigt's averages, an upper bound. Neighbours are counted within 1.32 times the cation's usual distance to its three nearest anions, and their means are over the cations. The mean bond length averages each kind of bond's median. The formation energy is from the elements' crystals and molecules, whose runs had their own cutoff and k-meshes, with no correction. The electrons' responses are plain r²SCAN's. The spectrum is of independent electrons on a finer mesh, with the empty bands raised by HSE06's shift. Tauc's line is fitted where α is 30,000 to 200,000 per cm, and no gap is given where it ends well below the cells' lowest transitions. The index is at 633 nm, from ε∞ in a finite field, with that spectrum's dispersion.", "check_against_measurements": {"summary": "Against measurements on dense films and bulk glasses of oxides and oxynitrides, this method's mean error, and its root-mean-square error in a change, were: density 1% low and 5% (45 cases); Young's modulus 18% low and 21% (29 cases); index 1% high and 3% (34 cases); dielectric constant κ 3% low and 37% (76 cases); Tauc gap 13% low and 23% (31 cases, and 1 with no value). Over amorphous materials of all sorts, they were 1% high and 2% for 50 bond lengths, and 1% high and 13% for 53 coordination numbers. No formation energy or thermal conductivity was compared.", "properties": {"density": {"bar": "met", "least_change_taken_as_resolved": "12%"}, "Young's modulus": {"bar": "missed, with an error in a change of 21% (23% among films), against a bar of 11% and 64% for predicting no change", "least_change_taken_as_resolved": "26%"}, "refractive index": {"bar": "missed, with an error in a change of 4.1% among films, against a bar of 3.5% and 19% for predicting no change", "least_change_taken_as_resolved": "7%"}, "dielectric constant κ": {"bar": "missed, with an error in a change of 37% (45% among films), against a bar of 15% and 90% for predicting no change", "least_change_taken_as_resolved": "57%"}, "Tauc gap": {"bar": "missed, with an error in a change of 23%, against a bar of 9% and 39% for predicting no change", "least_change_taken_as_resolved": "26%"}, "mean bond length": {"bar": "missed, with an error in a change of 2.7% among films, against a bar of 2% and 22% for predicting no change", "least_change_taken_as_resolved": "4%"}, "mean coordination number": {"bar": "missed, with an error in a change of 13% (15% among films), against a bar of 10% and 69% for predicting no change", "least_change_taken_as_resolved": "17%"}}}, "atoms_in_the_cell": {"Ba": 15, "Hf": 21, "La": 2, "O": 60}, "density_g_per_cm3": 7.144, "youngs_modulus_gpa": 80.074, "mean_coordination": 6.184, "mean_bond_length_angstrom": 2.394, "formation_energy_ev_per_atom": -3.543, "static_dielectric_constant": 14.321, "refractive_index": 1.929, "tauc_gap_ev": 5.473, "bulk_modulus_gpa": 68.142, "shear_modulus_gpa": 30.7, "electronic_dielectric_constant": 3.62, "hse06_gap_between_levels_at_gamma_ev": 5.084, "failures": [], "structure_from_the_learned_potential": {"cubic_cell_side_angstrom": 11.838, "positions_angstrom": {"Ba": [[10.724, 0.747, 5.101], [2.734, 5.845, 3.371], [7.074, 11.566, 4.623], [3.171, 11.6, 0.55], [2.398, 9.954, 8.62], [3.969, 6.274, 8.451], [0.609, 1.897, 2.353], [8.963, 1.367, 8.359], [10.035, 8.077, 3.922], [8.999, 8.219, 11.278], [5.313, 2.915, 6.301], [11.367, 5.556, 1.546], [7.499, 8.408, 7.418], [8.355, 11.757, 0.688], [11.244, 6.345, 9.182]], "Hf": [[8.636, 2.75, 2.793], [1.161, 9.896, 4.909], [2.797, 7.809, 0.135], [4.25, 8.595, 5.053], [1.579, 3.707, 6.662], [9.561, 3.399, 11.374], [0.147, 9.424, 1.183], [10.735, 9.909, 7.453], [6.832, 4.867, 1.027], [5.956, 8.593, 2.29], [7.266, 5.375, 9.817], [1.009, 6.854, 6.157], [7.85, 5.013, 6.833], [3.031, 0.527, 5.43], [5.101, 1.96, 2.619], [3.037, 1.583, 9.27], [3.274, 3.884, 0.66], [5.645, 0.088, 8.416], [10.551, 4.487, 5.432], [11.528, 11.792, 10.778], [6.943, 6.202, 3.922]], "La": [[5.601, 9.334, 10.626], [6.015, 2.19, 10.912]], "O": [[9.012, 3.495, 6.599], [6.267, 4.811, 8.139], [10.868, 11.296, 8.903], [1.486, 7.766, 1.681], [4.943, 7.126, 3.783], [4.594, 0.865, 4.293], [5.707, 0.787, 1.209], [1.516, 0.445, 9.986], [10.484, 10.284, 11.681], [3.128, 10.279, 5.564], [7.072, 9.472, 0.878], [5.009, 3.948, 1.81], [11.767, 2.874, 5.982], [6.745, 7.36, 9.925], [3.434, 2.539, 11.042], [0.06, 9.83, 3.232], [9.953, 8.536, 8.612], [10.97, 4.626, 10.952], [4.239, 11.637, 10.056], [7.671, 2.905, 0.859], [2.752, 2.541, 5.571], [1.525, 7.478, 7.927], [4.994, 7.954, 6.668], [10.566, 8.03, 1.36], [2.233, 8.005, 4.843], [8.857, 5.979, 5.313], [6.314, 5.166, 5.47], [9.285, 10.559, 6.335], [11.626, 8.538, 5.899], [5.82, 4.624, 11.103], [10.182, 3.138, 1.417], [7.49, 8.109, 3.792], [11.728, 5.867, 4.446], [2.216, 3.22, 8.43], [6.798, 2.36, 3.689], [7.928, 4.816, 2.828], [6.412, 6.65, 1.794], [4.324, 8.791, 1.002], [8.1, 3.348, 9.894], [8.387, 5.419, 11.642], [8.674, 5.948, 8.387], [0.609, 11.601, 0.833], [11.811, 5.239, 6.999], [2.503, 5.402, 6.058], [3.53, 0.464, 7.453], [1.414, 9.218, 11.365], [9.031, 0.782, 3.034], [5.322, 9.788, 3.784], [3.086, 5.816, 0.016], [5.017, 2.102, 8.837], [1.635, 4.154, 1.686], [7.061, 0.343, 9.87], [10.174, 3.23, 3.983], [10.229, 1.469, 10.906], [0.541, 10.864, 6.558], [3.715, 8.222, 10.152], [1.434, 0.112, 4.307], [3.205, 2.037, 1.914], [5.856, 9.967, 8.426], [6.719, 0.761, 6.889]]}}, "structure_relaxed_by_dft": {"cubic_cell_side_angstrom": 11.787, "positions_angstrom": {"Ba": [[10.671, 0.751, 5.088], [2.704, 5.836, 3.332], [7.068, 11.498, 4.603], [3.176, 11.54, 0.563], [2.395, 9.911, 8.581], [3.951, 6.212, 8.441], [0.588, 1.876, 2.345], [8.943, 1.345, 8.32], [9.98, 8.035, 3.909], [8.941, 8.148, 11.233], [5.275, 2.908, 6.271], [11.283, 5.502, 1.579], [7.475, 8.342, 7.352], [8.325, 11.706, 0.674], [11.218, 6.336, 9.176]], "Hf": [[8.608, 2.755, 2.782], [1.15, 9.861, 4.889], [2.771, 7.784, 0.114], [4.216, 8.563, 5.027], [1.57, 3.71, 6.649], [9.525, 3.375, 11.317], [0.133, 9.381, 1.178], [10.686, 9.848, 7.411], [6.803, 4.857, 1.019], [5.912, 8.577, 2.269], [7.239, 5.332, 9.757], [1.008, 6.825, 6.129], [7.808, 4.976, 6.781], [3.008, 0.534, 5.41], [5.089, 1.956, 2.631], [3.03, 1.582, 9.239], [3.258, 3.853, 0.672], [5.624, 0.09, 8.367], [10.508, 4.468, 5.426], [11.488, 11.724, 10.73], [6.904, 6.199, 3.894]], "La": [[5.591, 9.292, 10.556], [5.995, 2.163, 10.873]], "O": [[8.961, 3.445, 6.538], [6.23, 4.774, 8.089], [10.836, 11.216, 8.877], [1.493, 7.776, 1.696], [4.915, 7.111, 3.734], [4.582, 0.861, 4.287], [5.699, 0.778, 1.223], [1.524, 0.44, 9.953], [10.423, 10.232, 11.639], [3.108, 10.246, 5.547], [7.041, 9.439, 0.854], [4.995, 3.945, 1.822], [11.7, 2.854, 5.996], [6.701, 7.312, 9.847], [3.432, 2.513, 11.006], [0.034, 9.799, 3.22], [9.892, 8.485, 8.581], [10.962, 4.582, 10.906], [4.233, 11.594, 10.008], [7.653, 2.9, 0.853], [2.723, 2.548, 5.532], [1.529, 7.45, 7.907], [4.958, 7.884, 6.631], [10.509, 7.972, 1.367], [2.213, 7.976, 4.813], [8.825, 5.963, 5.301], [6.267, 5.15, 5.429], [9.228, 10.517, 6.315], [11.569, 8.507, 5.891], [5.779, 4.61, 11.051], [10.15, 3.11, 1.404], [7.444, 8.116, 3.803], [11.69, 5.854, 4.435], [2.231, 3.237, 8.409], [6.777, 2.373, 3.699], [7.912, 4.807, 2.809], [6.411, 6.648, 1.771], [4.29, 8.775, 0.988], [8.06, 3.311, 9.841], [8.365, 5.392, 11.575], [8.651, 5.893, 8.342], [0.618, 11.527, 0.836], [11.761, 5.225, 6.983], [2.51, 5.391, 6.024], [3.524, 0.479, 7.422], [1.365, 9.155, 11.272], [8.999, 0.789, 3.025], [5.272, 9.771, 3.761], [3.051, 5.793, 0.04], [5.008, 2.095, 8.8], [1.612, 4.129, 1.689], [7.045, 0.321, 9.823], [10.168, 3.246, 3.941], [10.194, 1.454, 10.851], [0.535, 10.835, 6.547], [3.69, 8.18, 10.101], [1.412, 0.117, 4.289], [3.198, 2.03, 1.91], [5.83, 9.918, 8.354], [6.705, 0.775, 6.85]]}}, "run_times": ["melt and quench on the learned potential PET-MAD-S 1.6 (with VASP's single points, to correct its pressure), 6 runs (98 to 103 atoms): 7,139 to 10,139 s each on 4 vCPUs (AMD EPYC).", "r²SCAN+rVV10 relaxation in VASP, 6 runs (98 to 103 atoms): 492 to 2,035 s each on 16 vCPUs (AMD EPYC, Intel Xeon).", "r²SCAN response to a field in VASP, 4 runs (98 atoms): 1,426 to 4,877 s each on 16 vCPUs (AMD EPYC, Intel Xeon).", "r²SCAN+rVV10 force constants in VASP, 4 runs (98 atoms): 925 to 1,430 s each on 16 vCPUs (AMD EPYC).", "r²SCAN+rVV10 elastic constants in VASP, 6 runs (98 to 103 atoms): 1,380 to 5,037 s each on 16 vCPUs (AMD EPYC).", "HSE06 levels in VASP, 4 runs (98 atoms): 413 to 526 s each on 16 vCPUs (AMD EPYC).", "r²SCAN optical spectrum in VASP, 4 runs (98 atoms): 828 to 1,921 s each on 16 vCPUs (AMD EPYC, Intel Xeon)."]}